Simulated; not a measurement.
{"formula": "Y2Ir3ZnGa4", "space_group": "P-4m2", "property": "relaxed structure and formation energy", "method": {"name": "r²SCAN", "program": "our DFT code", "known_error": "On alloys and other crystals with few anions or none in our tests, it missed measured formation enthalpies by 0.05 eV per atom and volumes by 1.5% on average. Its competing phases and elements may have used any of our builds. Put on one zero, their energies agreed within 0.13 meV per atom in nine of ten, but about one magnetic run in fifty ended in another state."}, "notes": ["A learned potential took the relaxation's first steps, and DFT finished it. No distortion of lower symmetry was looked for, except any that an order of spins or orbitals brings, so the crystal may be unstable against one.", "The values with spin–orbit coupling rest on a further run, with no atom moved. All the others leave it out. In our tests on six compounds, our DFT code and VASP differed by 0.01 eV per atom on average in the coupling's effect on the formation energy.", "The hull is built from a list of measured and predicted phases of these elements, in the same method. Most of those were relaxed by a learned potential and then loosely by DFT, which in a few left the potential's cell as it was.", "In our tests the cohesive energies of 22 transition metals missed by 0.4 eV per atom on average, and a compound carries its elements' errors in proportion.", "The states at the Fermi level are averaged over about 0.1 eV.", "A label such as Ir1 counts that element's sites, in the structure's order.", "The formation energy is relative to hcp Y (ferromagnetic in r²SCAN, unlike the real metal; the moments lower that metal by about 40 meV per Y atom), fcc Ir, hcp Zn and α-Ga.", "Our list of phases has no other structure of this formula, so none was compared."], "values": {"formation_energy_eV_per_atom": -0.714, "energy_above_hull_meV_per_atom": 80, "cohesive_energy_eV_per_atom": 4.96, "band_gap_eV": 0.0, "states_at_fermi_level_per_eV_per_atom": 0.48, "unenhanced_sommerfeld_coefficient_mJ_per_K2_per_mol_of_atoms": 1.13, "density_g_per_cm3": 10.22, "volume_Å3_per_atom": 17.85, "magnetic_order": "none", "formation_energy_with_spin_orbit_eV_per_atom": -0.704, "band_gap_with_spin_orbit_eV": 0.0, "states_at_fermi_level_with_spin_orbit_per_eV_per_atom": 0.46, "dimensions_of_bonding": 3, "is_polar": false, "nearest_neighbours_Å": {"Ir–Ga": 2.49, "Zn–Ga": 2.51, "Y–Ir": 3.06}, "neighbours": {"Y": "6 Ir (4 at 3.06 and 2 at 3.48 Å), 8 Ga (4 at 3.13 and 4 at 3.36 Å) and 2 Zn at 3.48 Å", "Ir1": "4 Ga at 2.51 Å, 4 Zn at 2.84 Å and 4 Y at 3.48 Å [distorted cuboctahedron]", "Ir2": "5 Ga (1 at 2.49 and 4 at 2.53 Å) and 4 Y at 3.06 Å", "Zn": "4 Ga at 2.51 Å, 4 Ir at 2.84 Å and 4 Y at 3.48 Å [distorted cuboctahedron]", "Ga1 and Ga2": "4 Ir at 2.53 Å, 4 Ga at 2.84 Å and 4 Y at 3.36 Å [distorted cuboctahedron]", "Ga3": "3 Ir (1 at 2.49 and 2 at 2.51 Å), 2 Zn at 2.51 Å and 4 Y at 3.13 Å"}, "lowest_mixture_of_other_formulas": [{"formula": "Y2Ir3Ga5", "space_group": "Ibam", "share_of_atoms": 0.769, "formation_energy_eV_per_atom": -0.843, "structure_is_from": "Alexandria"}, {"formula": "YIr2Zn3", "space_group": "P6/mmm", "share_of_atoms": 0.139, "formation_energy_eV_per_atom": -0.575, "structure_is_by_analogy": true}, {"formula": "YIrGa", "space_group": "Pnma", "share_of_atoms": 0.046, "formation_energy_eV_per_atom": -0.944, "structure_is_from": "the Materials Project"}, {"formula": "YIrZn4", "space_group": "F-43m", "share_of_atoms": 0.046, "formation_energy_eV_per_atom": -0.487, "structure_is_from": "Alexandria"}], "energy_above_that_mixture_meV_per_atom": 80}, "structure": {"cell": {"a": 4.013, "c": 11.086}, "sites": [["Y", "2g", 0, 0.5, 0.2565], ["Ir", "1a", 0, 0, 0], ["Ir", "2g", 0, 0.5, 0.6391], ["Zn", "1b", 0.5, 0.5, 0], ["Ga", "1c", 0.5, 0.5, 0.5], ["Ga", "1d", 0, 0, 0.5], ["Ga", "2g", 0, 0.5, 0.8636]], "relaxed_in": "r²SCAN", "before_relaxation": {"source": "a calculated one from the Alexandria database", "space_group": "P-4m2", "cell": {"a": 4.032, "c": 11.25}, "sites": [["Y", "2g", 0, 0.5, 0.2566], ["Ir", "1a", 0, 0, 0], ["Ir", "2g", 0, 0.5, 0.6403], ["Zn", "1b", 0.5, 0.5, 0], ["Ga", "1c", 0.5, 0.5, 0.5], ["Ga", "1d", 0, 0, 0.5], ["Ga", "2g", 0, 0.5, 0.8629]]}}, "notes_on_the_results": {"notes": ["No lower state came from starting with parallel or opposed spins."]}, "run_times": {"relaxation_and_ground_state": ["The learned potential PET-MAD, first guess at the structure, which DFT may not use (10 atoms): 10 s on 4 vCPUs (AMD EPYC).", "Our DFT code, r²SCAN single point, 9 runs (10 atoms): from 11 s (216 k-points, light settings) to 27 s (196 k-points, spin-polarised, light settings) on 4 vCPUs (AMD EPYC), summing to 2.9 min.", "Our DFT code, r²SCAN single point, 3 runs (20 atoms, spin-polarised, light settings): from 16 s (98 k-points) to 32 s (108 k-points) on 16 vCPUs (AMD EPYC), summing to 68 s.", "Our DFT code, r²SCAN relaxation (10 atoms, 256 k-points, 6 steps): 17 s on 16 vCPUs (AMD EPYC).", "Our DFT code, r²SCAN single point with band energies (10 atoms, 256 k-points, bands at 126 k-points): 13 s on 16 vCPUs (AMD EPYC).", "Our DFT code, r²SCAN single point with density of states (10 atoms, 147 k-points, 1,176-point k-mesh for the density of states): 32 s on 4 vCPUs (AMD EPYC).", "Our DFT code, r²SCAN+SOC single point with density of states (10 atoms, 147 k-points, 1,176-point k-mesh for the density of states): 52 s on 16 vCPUs (AMD EPYC).", "Together these used 54 vCPU-minutes."]}}